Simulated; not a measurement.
{"material": "NbN on Ge(111)", "family": "metallic compounds on silicon and germanium", "design": {"semiconductor": "Ge", "face": "(111)", "contact": "NbN"}, "name": "NbN on Ge(111)", "semiconductor": "Ge", "semiconductor_face": "(111)", "contact": "NbN", "contact_structure": "rock salt", "contact_space_group": "Fm-3m", "spin": "none, so any magnetic order is left out", "terminating_element": null, "segregated_element": null, "method": "Periodic cells of alternating semiconductor and contact, each with two interfaces and its own orientation of the contact, which takes the strain. The learned potential PET-MAD chose each cell's endings and arrangement. Our DFT code then relaxed all but the semiconductor's middle in r²SCAN (PAW, 480 eV). A barrier joins r²SCAN's Fermi level to the bulk's HSE06 band edges through the electrostatic potential in that middle, with spin–orbit coupling in the valence edge. It and the interface energy are means of the cell's two interfaces. The interface energy is against the bulk semiconductor and a bulk supercell of the strained contact that is free to distort, at the chemical potentials given, which are in the middle of any range that is left free, and against the pure element for any added atoms. That supercell has the area in which the cell was searched, and is at least 8 Å thick. The interface energy with no reservoir has each cell at the potentials that favour it least, of those that the two crystals allow. A relaxation has settled once its forces are under 0.12 eV/Å and the next step promises under 0.03 eV, or once they are under 0.35 eV/Å and two steps have gained under 0.03 eV.", "check_against_measurements": {"summary": "This method failed its comparison with measurements on such contacts. Against published barriers of 12 compound contacts on Si and Ge, half of them sputtered nitrides and most with one reading, it was 0.30 eV off (root mean square). The difference between two contacts was 0.36 eV off, which is worse than the 0.26 eV of predicting none, and had the right sign in only 7 of 18 pairs that differ by 0.2 eV or more. Three of the nitrides, including the worst miss, had an amorphous layer at the interface, which the calculation lacks, but it fails without them too. SiGe and interface energies are unchecked. So these values are this method's, and aren't known to be a real contact's.", "properties": {}}, "known_limit": "In the comparison with measurements, six of the seven contacts on Ge whose electron barriers were calculated under 0.35 eV measure 0.49 to 0.60 eV. So a low calculated electron barrier on Ge, or a high one for holes, is probably not a real contact's.", "notes": ["every interface is clean and at 0 K; the search lets the outer 3 to 4 Å of each crystal mix, which for a reactive metal can take up most or all of the contact, as that may be only 11 Å thick", "the search is short and can miss the lowest arrangement, and the barriers have no image lowering or band bending", "the k-mesh is shifted to leave out the zone's centre, so states at a band's very edge aren't sampled; a negative barrier means that the Fermi level lies in the band, and its size is rough", "VASP supplied the band edges' small steps from the k-mesh to the true extrema, and the spin–orbit shift"], "caution": "Some of these results are doubtful; see the notes after them.", "electron_barrier_eV": 0.58, "hole_barrier_eV": 0.07, "hse06_band_gap_eV": 0.65, "interface_energy_J_per_m2": 1.3, "interface_energy_with_no_reservoir_J_per_m2": 1.38, "values_are": "means over the cells", "cells_without_a_result": 0, "barrier_standard_error_eV": 0.08, "barrier_standard_error_is": "from the 0.14 eV by which such a contact's cells usually scatter", "chemical_potentials_against_the_elements_eV": {"Ge": 0.0, "Nb": -1.11, "N": -1.11}, "cells": [{"contact_face": "(111)", "contact_strains_percent": [-1.7, -1.7], "area_angstrom2": 97.6, "formula": "Ge112N60Nb59", "electron_barrier_eV": 0.59, "hole_barrier_eV": 0.06, "interface_energy_J_per_m2": 1.38, "rough_electron_barriers_at_the_semiconductors_upper_and_lower_faces_from_the_field_in_its_middle_eV": [0.65, 0.53], "k_mesh": [4, 4, 1], "largest_force_eV_per_angstrom": 0.131, "relaxation_settled": true, "thickest_mixed_layer_angstrom": 0.0, "contact_atoms": 119, "contact_atoms_over_3.6_angstrom_from_the_semiconductors": 89, "structure_from_the_learned_potential": {"lattice_angstrom": [[-2.007, 10.427, 0.0], [-8.027, -6.951, 0.0], [0.327, -2.021, 40.488]], "species": ["Nb", "Nb", "Nb", "Nb", "Nb", "Nb", "Nb", "Nb", "Nb", "Nb", "Nb", "Nb", "N", "N", "N", "N", "N", "N", "N", "N", "N", "N", "N", "N", "Nb", "Nb", "Nb", "Nb", "Nb", "Nb", "Ge", "Ge", "Ge", "Ge", "Ge", "Ge", "Ge", "Ge", "Ge", "Ge", "Ge", "Ge", "Ge", "Ge", "Ge", "Ge", "Ge", "Ge", "Ge", "Ge", "Ge", "Ge", "Ge", "Ge", "Ge", "Ge", "Ge", "Ge", "Ge", "Ge", "Ge", "Ge", "Ge", "Ge", "Ge", "Ge", "Ge", "Ge", "Ge", "Ge", "Ge", "Ge", "Ge", "Ge", "Ge", "Ge", "Ge", "Ge", "Ge", "Ge", "Ge", "Ge", "Ge", "Ge", "Ge", "Ge", "Ge", "Ge", "Ge", "Ge", "Ge", "Ge", "Ge", "Ge", "Ge", "Ge", "Ge", "Ge", "Ge", "Ge", "Ge", "Ge", "Ge", "Ge", "Ge", "Ge", "Ge", "Ge", "Ge", "Ge", "Ge", "Ge", "Ge", "Ge", "Ge", "Ge", "Ge", "Ge", "Ge", "Ge", "Ge", "Ge", "Ge", "Ge", "Ge", "Ge", "Ge", "Ge", "Ge", "Ge", "Ge", "Ge", "Ge", "Ge", "Ge", "Ge", "Ge", "Ge", "Ge", "Ge", "Ge", "Ge", "Nb", "Nb", "Nb", "Nb", "Nb", "N", "N", "N", "N", "N", "N", "N", "N", "N", "N", "N", "N", "Nb", "Nb", "Nb", "Nb", "Nb", "Nb", "Nb", "Nb", "Nb", "Nb", "Nb", "Nb", "N", "N", "N", "N", "N", "N", "N", "N", "N", "N", "N", "N", "Nb", "Nb", "Nb", "Nb", "Nb", "Nb", "Nb", "Nb", "Nb", "Nb", "Nb", "Nb", "N", "N", "N", "N", "N", "N", "N", "N", "N", "N", "N", "N", "Nb", "Nb", "Nb", "Nb", "Nb", "Nb", "Nb", "Nb", "Nb", "Nb", "Nb", "Nb", "N", "N", "N", "N", "N", "N", "N", "N", "N", "N", "N", "N"], "cartesian_positions_angstrom": [[-2.743, 0.26, -16.427], [-6.707, 4.867, -16.446], [-8.755, -0.874, -16.41], [-5.788, -0.431, -16.341], [-3.896, 5.277, -16.413], [-7.603, -6.234, -16.344], [-2.656, 8.354, -16.356], [-4.587, 2.426, -16.266], [-6.778, -3.113, -16.301], [-1.812, 3.064, -16.243], [-7.851, 1.86, -16.242], [-3.811, -2.742, -16.246], [-4.114, 7.128, -15.252], [-5.107, -3.827, -15.129], [-1.032, -0.409, -15.231], [-8.066, -4.441, -15.16], [-2.131, 4.847, -15.211], [-5.053, 4.236, -15.128], [-4.048, -1.008, -15.201], [-7.156, -1.561, -15.076], [-9.189, 0.771, -14.92], [-3.008, 1.89, -14.908], [-6.056, 1.346, -14.968], [-7.987, 3.672, -15.036], [-2.562, 6.47, -14.206], [-1.297, 1.158, -14.088], [-6.294, -4.97, -14.05], [-7.432, 0.097, -13.975], [-4.321, 0.563, -13.97], [-6.273, 3.234, -13.908], [-6.085, 5.604, -12.175], [-2.11, -0.902, -12.187], [-5.915, -1.063, -12.005], [-4.132, 2.384, -11.893], [-8.002, 2.262, -11.896], [-8.023, -4.702, -11.862], [-1.74, 5.789, -11.84], [-4.04, 7.028, -11.481], [-5.96, -3.446, -11.248], [-2.027, 3.465, -11.134], [-2.022, 10.359, -11.084], [-4.0, 0.064, -10.954], [-6.075, 3.5, -10.901], [-7.88, 0.023, -10.9], [-4.02, 6.969, -8.852], [-6.004, -3.478, -8.721], [-2.007, 3.461, -8.653], [-2.011, 10.387, -8.618], [-4.006, -0.001, -8.52], [-6.018, 3.499, -8.48], [-7.999, -0.007, -8.484], [-3.995, -2.354, -7.822], [-3.98, 4.69, -7.82], [-2.046, 8.079, -7.805], [-8.01, -2.359, -7.797], [-8.06, 4.653, -7.791], [-1.983, 1.158, -7.778], [-6.003, 1.167, -7.736], [-8.027, -2.317, -5.325], [-2.007, 8.11, -5.325], [-6.02, 1.158, -5.325], [-8.027, 4.634, -5.325], [-2.007, 1.158, -5.325], [-4.013, 4.634, -5.325], [-4.013, -2.317, -5.325], [-6.02, -1.158, -4.506], [-8.027, 2.317, -4.506], [-4.013, 2.317, -4.506], [-6.02, 5.793, -4.506], [-8.027, -4.634, -4.506], [-2.007, 5.793, -4.506], [-2.007, -1.158, -4.506], [-6.02, -1.158, -2.048], [-8.027, 2.317, -2.048], [-4.013, 2.317, -2.048], [-6.02, 5.793, -2.048], [-8.027, -4.634, -2.048], [-2.007, 5.793, -2.048], [-2.007, -1.158, -2.048], [-4.013, 0.0, -1.229], [-6.02, 3.476, -1.229], [-2.007, 3.476, -1.229], [-4.013, 6.951, -1.229], [-6.02, -3.476, -1.229], [-8.027, 0.0, -1.229], [-2.007, 10.427, -1.229], [-4.013, 0.0, 1.229], [-6.02, 3.476, 1.229], [-2.007, 3.476, 1.229], [-4.013, 6.951, 1.229], [-6.02, -3.476, 1.229], [-8.027, 0.0, 1.229], [0.0, 0.0, 1.229], [-2.007, 1.158, 2.048], [-4.013, 4.634, 2.048], [-8.027, -2.317, 2.048], [-2.007, 8.11, 2.048], [-4.013, -2.317, 2.048], [-6.02, 1.158, 2.048], [-8.027, 4.634, 2.048], [-2.007, 1.158, 4.506], [-4.013, 4.634, 4.506], [-8.027, -2.317, 4.506], [-2.007, 8.11, 4.506], [-4.013, -2.317, 4.506], [-6.02, 1.158, 4.506], [-8.027, 4.634, 4.506], [-8.027, -4.634, 5.325], [-2.007, 5.793, 5.325], [-6.02, -1.158, 5.325], [-8.027, 2.317, 5.325], [-2.007, -1.158, 5.325], [-4.013, 2.317, 5.325], [-6.02, 5.793, 5.325], [-8.038, -4.629, 7.738], [-6.04, -1.123, 7.787], [-7.983, 2.322, 7.791], [-4.051, 2.291, 7.794], [-2.069, 5.829, 7.8], [-5.951, 5.795, 7.814], [-2.036, -1.213, 7.814], [-6.009, -3.476, 8.456], [-10.034, 3.47, 8.466], [-2.031, 3.473, 8.492], [-8.076, 0.003, 8.617], [-4.019, -0.02, 8.682], [-5.999, 3.496, 8.718], [-4.014, 6.956, 8.869], [-6.043, -3.444, 10.869], [-9.98, 3.504, 10.882], [-2.078, 3.443, 10.917], [-8.11, -0.016, 11.091], [-3.964, -0.074, 11.192], [-5.913, 3.541, 11.232], [-3.975, 6.927, 11.505], [-6.056, 1.127, 11.791], [-8.108, -2.396, 11.822], [-8.02, 4.73, 11.852], [-1.899, 1.124, 11.883], [-1.914, 8.34, 12.114], [-4.209, -2.394, 12.118], [-3.848, 4.49, 12.298], [-6.47, -3.5, 13.808], [-7.769, -6.495, 13.843], [-1.803, 3.053, 13.908], [-5.468, -0.613, 13.93], [-7.744, 1.625, 13.953], [-8.023, -4.597, 14.82], [-6.914, -1.721, 14.82], [-7.996, 3.426, 14.864], [-3.014, 1.87, 14.933], [-0.993, -0.581, 15.029], [-5.948, 1.156, 15.04], [-4.95, -4.057, 15.034], [-8.962, 0.551, 15.065], [-1.985, 4.67, 15.084], [-3.939, -1.099, 15.086], [-3.952, 6.989, 15.262], [-5.003, 4.079, 15.29], [-5.331, 5.842, 16.048], [-2.291, -1.617, 16.13], [-2.212, 6.37, 16.123], [-8.18, -2.812, 16.173], [-6.371, 2.902, 16.154], [-6.334, -5.319, 16.144], [-4.161, 0.755, 16.208], [-1.37, 1.216, 16.21], [-7.257, -0.153, 16.25], [-3.327, 3.476, 16.356], [-5.348, -2.313, 16.321], [-9.334, 2.35, 16.327], [-6.697, 4.645, 17.581], [-5.526, -0.496, 17.532], [-6.677, -3.598, 17.586], [-7.712, -6.296, 17.51], [-2.661, 8.083, 17.603], [-7.598, 1.662, 17.519], [-8.676, -1.176, 17.639], [-1.511, 2.982, 17.532], [-2.613, 0.021, 17.643], [-3.611, -2.87, 17.545], [-3.644, 5.273, 17.528], [-4.762, 2.314, 17.624], [-8.078, -4.738, 18.95], [-8.955, 0.706, 18.886], [-2.099, 4.574, 18.932], [-2.946, 1.863, 18.826], [-4.085, -1.221, 18.969], [-0.825, -0.569, 18.881], [-4.051, 6.842, 18.942], [-4.878, 4.084, 18.879], [-6.058, 1.042, 18.961], [-6.867, -1.728, 18.799], [-4.954, -3.935, 18.872], [-8.125, 3.4, 18.832], [-6.284, -5.217, 20.098], [-7.442, -0.13, 20.242], [-8.306, -2.887, 20.032], [-1.453, 1.037, 20.233], [-2.279, -1.726, 20.024], [-9.348, 2.267, 20.358], [-2.242, 6.404, 20.106], [-3.413, 3.388, 20.337], [-4.254, 0.626, 20.129], [-5.442, -2.386, 20.346], [-5.467, 5.68, 20.233], [-6.362, 2.908, 20.026], [-1.604, 2.864, 21.409], [-2.817, 8.014, 21.459], [-3.662, 5.282, 21.385], [-4.865, 2.221, 21.517], [-5.67, -0.519, 21.438], [-2.738, -0.214, 21.526], [-3.601, -2.924, 21.393], [-6.785, 4.444, 21.508], [-7.567, 1.707, 21.491], [-8.776, -1.363, 21.511], [-6.859, -3.609, 21.521], [-7.695, -6.303, 21.44], [-8.193, -4.733, 22.911], [-9.014, 0.491, 22.697], [-2.158, 4.501, 22.786], [-3.067, 1.589, 22.714], [-4.147, -1.297, 22.8], [-0.95, -0.643, 22.789], [-4.059, 6.871, 22.861], [-5.057, 4.068, 22.704], [-6.041, 0.971, 22.966], [-7.032, -1.752, 22.739], [-5.064, -4.111, 22.721], [-8.128, 3.43, 22.825]]}, "structure_relaxed_in_r2scan": {"lattice_angstrom": [[-2.007, 10.427, 0.0], [-8.027, -6.951, 0.0], [0.364, -1.924, 40.55]], "species": ["Nb", "Nb", "Nb", "Nb", "Nb", "Nb", "Nb", "Nb", "Nb", "Nb", "Nb", "Nb", "N", "N", "N", "N", "N", "N", "N", "N", "N", "N", "N", "N", "Nb", "Nb", "Nb", "Nb", "Nb", "Nb", "Ge", "Ge", "Ge", "Ge", "Ge", "Ge", "Ge", "Ge", "Ge", "Ge", "Ge", "Ge", "Ge", "Ge", "Ge", "Ge", "Ge", "Ge", "Ge", "Ge", "Ge", "Ge", "Ge", "Ge", "Ge", "Ge", "Ge", "Ge", "Ge", "Ge", "Ge", "Ge", "Ge", "Ge", "Ge", "Ge", "Ge", "Ge", "Ge", "Ge", "Ge", "Ge", "Ge", "Ge", "Ge", "Ge", "Ge", "Ge", "Ge", "Ge", "Ge", "Ge", "Ge", "Ge", "Ge", "Ge", "Ge", "Ge", "Ge", "Ge", "Ge", "Ge", "Ge", "Ge", "Ge", "Ge", "Ge", "Ge", "Ge", "Ge", "Ge", "Ge", "Ge", "Ge", "Ge", "Ge", "Ge", "Ge", "Ge", "Ge", "Ge", "Ge", "Ge", "Ge", "Ge", "Ge", "Ge", "Ge", "Ge", "Ge", "Ge", "Ge", "Ge", "Ge", "Ge", "Ge", "Ge", "Ge", "Ge", "Ge", "Ge", "Ge", "Ge", "Ge", "Ge", "Ge", "Ge", "Ge", "Ge", "Ge", "Ge", "Ge", "Nb", "Nb", "Nb", "Nb", "Nb", "N", "N", "N", "N", "N", "N", "N", "N", "N", "N", "N", "N", "Nb", "Nb", "Nb", "Nb", "Nb", "Nb", "Nb", "Nb", "Nb", "Nb", "Nb", "Nb", "N", "N", "N", "N", "N", "N", "N", "N", "N", "N", "N", "N", "Nb", "Nb", "Nb", "Nb", "Nb", "Nb", "Nb", "Nb", "Nb", "Nb", "Nb", "Nb", "N", "N", "N", "N", "N", "N", "N", "N", "N", "N", "N", "N", "Nb", "Nb", "Nb", "Nb", "Nb", "Nb", "Nb", "Nb", "Nb", "Nb", "Nb", "Nb", "N", "N", "N", "N", "N", "N", "N", "N", "N", "N", "N", "N"], "cartesian_positions_angstrom": [[-2.687, 0.1, -16.516], [-6.64, 4.722, -16.491], [-8.745, -0.979, -16.416], [-5.749, -0.497, -16.349], [-3.869, 5.174, -16.48], [-7.581, -6.316, -16.349], [-2.656, 8.35, -16.355], [-4.607, 2.347, -16.292], [-6.783, -3.132, -16.349], [-1.748, 3.029, -16.29], [-7.848, 1.713, -16.27], [-3.718, -2.783, -16.278], [-4.081, 7.042, -15.304], [-5.089, -3.923, -15.274], [-1.021, -0.502, -15.201], [-8.023, -4.505, -15.232], [-2.081, 4.728, -15.243], [-4.971, 4.204, -15.135], [-4.012, -1.133, -15.202], [-7.134, -1.689, -15.046], [-9.182, 0.701, -14.94], [-2.974, 1.786, -15.012], [-6.12, 1.284, -14.956], [-7.965, 3.587, -15.083], [-2.526, 6.361, -14.269], [-1.255, 1.13, -14.158], [-6.283, -5.013, -14.132], [-7.419, -0.063, -14.023], [-4.323, 0.478, -14.075], [-6.24, 3.186, -14.031], [-6.169, 5.618, -12.146], [-2.135, -0.86, -12.159], [-5.926, -1.05, -11.957], [-4.18, 2.349, -11.944], [-7.994, 2.29, -11.942], [-8.017, -4.666, -11.9], [-1.842, 5.827, -11.815], [-4.116, 7.051, -11.42], [-5.992, -3.427, -11.152], [-2.074, 3.451, -11.156], [-2.007, 10.384, -11.079], [-4.019, 0.101, -10.909], [-6.099, 3.486, -10.897], [-7.929, 0.056, -10.914], [-4.042, 6.969, -8.813], [-6.021, -3.467, -8.653], [-2.023, 3.454, -8.667], [-2.006, 10.395, -8.612], [-4.02, -0.007, -8.491], [-6.013, 3.494, -8.482], [-8.016, -0.009, -8.491], [-4.003, -2.351, -7.801], [-3.989, 4.678, -7.819], [-2.05, 8.087, -7.812], [-8.036, -2.354, -7.798], [-8.049, 4.645, -7.786], [-1.99, 1.157, -7.78], [-6.017, 1.166, -7.736], [-8.027, -2.317, -5.325], [-2.007, 8.11, -5.325], [-6.02, 1.158, -5.325], [-8.027, 4.634, -5.325], [-2.007, 1.158, -5.325], [-4.013, 4.634, -5.325], [-4.013, -2.317, -5.325], [-6.02, -1.158, -4.506], [-8.027, 2.317, -4.506], [-4.013, 2.317, -4.506], [-6.02, 5.793, -4.506], [-8.027, -4.634, -4.506], [-2.007, 5.793, -4.506], [-2.007, -1.158, -4.506], [-6.02, -1.158, -2.048], [-8.027, 2.317, -2.048], [-4.013, 2.317, -2.048], [-6.02, 5.793, -2.048], [-8.027, -4.634, -2.048], [-2.007, 5.793, -2.048], [-2.007, -1.158, -2.048], [-4.013, 0.0, -1.229], [-6.02, 3.476, -1.229], [-2.007, 3.476, -1.229], [-4.013, 6.951, -1.229], [-6.02, -3.476, -1.229], [-8.027, 0.0, -1.229], [-2.007, 10.427, -1.229], [-4.013, 0.0, 1.229], [-6.02, 3.476, 1.229], [-2.007, 3.476, 1.229], [-4.013, 6.951, 1.229], [-6.02, -3.476, 1.229], [-8.027, 0.0, 1.229], [0.0, 0.0, 1.229], [-2.007, 1.158, 2.048], [-4.013, 4.634, 2.048], [-8.027, -2.317, 2.048], [-2.007, 8.11, 2.048], [-4.013, -2.317, 2.048], [-6.02, 1.158, 2.048], [-8.027, 4.634, 2.048], [-2.007, 1.158, 4.506], [-4.013, 4.634, 4.506], [-8.027, -2.317, 4.506], [-2.007, 8.11, 4.506], [-4.013, -2.317, 4.506], [-6.02, 1.158, 4.506], [-8.027, 4.634, 4.506], [-8.027, -4.634, 5.325], [-2.007, 5.793, 5.325], [-6.02, -1.158, 5.325], [-8.027, 2.317, 5.325], [-2.007, -1.158, 5.325], [-4.013, 2.317, 5.325], [-6.02, 5.793, 5.325], [-8.025, -4.637, 7.735], [-6.017, -1.138, 7.784], [-7.986, 2.312, 7.793], [-4.04, 2.3, 7.798], [-2.056, 5.814, 7.801], [-5.952, 5.78, 7.826], [-2.022, -1.226, 7.808], [-5.997, -3.485, 8.445], [-10.034, 3.462, 8.448], [-2.009, 3.463, 8.482], [-8.057, -0.021, 8.58], [-3.991, -0.014, 8.637], [-6.005, 3.478, 8.719], [-4.003, 6.944, 8.86], [-6.04, -3.446, 10.86], [-9.958, 3.508, 10.861], [-2.061, 3.435, 10.902], [-8.082, -0.065, 11.045], [-3.927, -0.047, 11.135], [-5.936, 3.537, 11.243], [-3.95, 6.931, 11.494], [-6.036, 1.092, 11.8], [-8.091, -2.429, 11.85], [-8.043, 4.741, 11.867], [-1.854, 1.144, 11.899], [-1.857, 8.326, 12.088], [-4.186, -2.369, 12.093], [-3.833, 4.481, 12.289], [-6.412, -3.443, 13.885], [-7.764, -6.505, 13.936], [-1.769, 3.034, 13.993], [-5.39, -0.599, 13.982], [-7.718, 1.593, 13.993], [-7.905, -4.594, 14.846], [-6.924, -1.687, 14.818], [-7.947, 3.392, 14.865], [-3.027, 1.856, 14.942], [-0.98, -0.617, 15.068], [-5.923, 1.136, 15.062], [-4.941, -4.121, 15.083], [-9.003, 0.57, 15.081], [-1.954, 4.699, 15.091], [-3.889, -1.122, 15.132], [-3.932, 6.991, 15.331], [-4.97, 4.086, 15.322], [-5.278, 5.906, 16.09], [-2.246, -1.574, 16.205], [-2.126, 6.313, 16.179], [-8.152, -2.836, 16.183], [-6.27, 2.921, 16.137], [-6.316, -5.428, 16.232], [-4.109, 0.777, 16.211], [-1.318, 1.241, 16.193], [-7.271, -0.124, 16.206], [-3.274, 3.502, 16.407], [-5.305, -2.324, 16.295], [-9.282, 2.328, 16.356], [-6.676, 4.588, 17.589], [-5.518, -0.499, 17.508], [-6.624, -3.601, 17.558], [-7.728, -6.302, 17.596], [-2.616, 8.093, 17.654], [-7.539, 1.63, 17.468], [-8.604, -1.216, 17.666], [-1.443, 2.956, 17.557], [-2.572, 0.044, 17.655], [-3.584, -2.934, 17.611], [-3.646, 5.302, 17.61], [-4.73, 2.332, 17.613], [-7.996, -4.604, 19.02], [-8.865, 0.708, 18.92], [-2.056, 4.533, 18.935], [-2.945, 1.87, 18.851], [-4.113, -1.245, 18.922], [-0.749, -0.58, 18.944], [-3.922, 6.911, 19.04], [-4.815, 4.023, 18.943], [-6.058, 1.064, 18.923], [-6.778, -1.723, 18.887], [-4.993, -3.908, 18.914], [-8.055, 3.299, 18.818], [-6.252, -5.278, 20.021], [-7.356, -0.088, 20.289], [-8.27, -2.825, 20.104], [-1.33, 1.099, 20.218], [-2.282, -1.69, 20.028], [-9.288, 2.228, 20.404], [-2.181, 6.384, 20.154], [-3.342, 3.319, 20.383], [-4.238, 0.578, 20.128], [-5.327, -2.376, 20.409], [-5.382, 5.741, 20.188], [-6.289, 2.905, 20.104], [-1.506, 2.894, 21.466], [-2.775, 8.052, 21.491], [-3.606, 5.176, 21.373], [-4.811, 2.142, 21.566], [-5.618, -0.528, 21.501], [-2.663, -0.214, 21.522], [-3.496, -2.896, 21.465], [-6.818, 4.537, 21.481], [-7.472, 1.743, 21.571], [-8.744, -1.353, 21.517], [-6.748, -3.663, 21.486], [-7.547, -6.329, 21.474], [-8.114, -4.734, 22.891], [-8.96, 0.479, 22.75], [-2.088, 4.534, 22.831], [-2.993, 1.561, 22.77], [-4.068, -1.282, 22.841], [-0.882, -0.632, 22.826], [-3.992, 6.776, 22.827], [-5.038, 4.032, 22.676], [-6.002, 0.928, 23.023], [-7.008, -1.773, 22.765], [-4.987, -4.09, 22.774], [-8.025, 3.457, 22.893]]}}, {"contact_face": "(111)", "contact_strains_percent": [-2.7, -2.7], "area_angstrom2": 55.8, "formula": "Ge62N35Nb35", "electron_barrier_eV": 0.57, "hole_barrier_eV": 0.08, "interface_energy_J_per_m2": 1.23, "k_mesh": [4, 4, 1], "largest_force_eV_per_angstrom": 0.134, "relaxation_settled": true, "thickest_mixed_layer_angstrom": 0.0, "contact_atoms": 70, "contact_atoms_over_3.6_angstrom_from_the_semiconductors": 48, "structure_from_the_learned_potential": {"lattice_angstrom": [[8.027, 0.0, 0.0], [-4.013, 6.951, 0.0], [-0.119, 1.256, 39.599]], "species": ["Nb", "Nb", "Nb", "Nb", "Nb", "Nb", "Nb", "N", "N", "N", "N", "N", "N", "N", "Nb", "Nb", "Nb", "Ge", "Ge", "Ge", "Ge", "Ge", "Ge", "Ge", "Ge", "Ge", "Ge", "Ge", "Ge", "Ge", "Ge", "Ge", "Ge", "Ge", "Ge", "Ge", "Ge", "Ge", "Ge", "Ge", "Ge", "Ge", "Ge", "Ge", "Ge", "Ge", "Ge", "Ge", "Ge", "Ge", "Ge", "Ge", "Ge", "Ge", "Ge", "Ge", "Ge", "Ge", "Ge", "Ge", "Ge", "Ge", "Ge", "Ge", "Ge", "Ge", "Ge", "Ge", "Ge", "Ge", "Ge", "Ge", "Ge", "Ge", "Ge", "Ge", "Ge", "Ge", "Ge", "Nb", "Nb", "Nb", "Nb", "N", "N", "N", "N", "N", "N", "N", "Nb", "Nb", "Nb", "Nb", "Nb", "Nb", "Nb", "N", "N", "N", "N", "N", "N", "N", "Nb", "Nb", "Nb", "Nb", "Nb", "Nb", "Nb", "N", "N", "N", "N", "N", "N", "N", "Nb", "Nb", "Nb", "Nb", "Nb", "Nb", "Nb", "N", "N", "N", "N", "N", "N", "N"], "cartesian_positions_angstrom": [[-0.737, 1.566, -16.324], [4.995, 3.569, -16.3], [2.698, 5.739, -16.272], [-2.466, 6.513, -16.227], [2.183, 2.527, -16.297], [4.513, 0.641, -16.232], [-0.105, 4.554, -16.075], [-0.705, 6.226, -15.296], [1.602, 4.224, -15.053], [3.842, 2.221, -14.985], [1.032, 1.254, -15.107], [-1.266, 3.28, -15.03], [4.444, 5.228, -14.99], [6.145, 0.298, -14.874], [3.239, 3.977, -13.974], [5.682, 2.033, -13.946], [7.978, 0.044, -13.864], [-2.097, 5.897, -12.1], [-0.141, 2.155, -11.987], [2.154, 5.788, -11.964], [4.018, 2.376, -11.775], [0.011, 6.908, -11.256], [1.871, 3.445, -11.193], [-2.002, 3.598, -11.094], [-3.981, 6.92, -10.828], [0.016, 6.938, -8.729], [1.986, 3.455, -8.684], [-1.975, 3.499, -8.622], [-4.016, 6.952, -8.427], [0.023, 4.653, -7.795], [2.053, 1.153, -7.791], [4.004, 4.593, -7.789], [5.984, 1.178, -7.787], [2.007, 1.158, -5.325], [0.0, 4.634, -5.325], [6.02, 1.158, -5.325], [4.013, 4.634, -5.325], [4.013, 2.317, -4.506], [2.007, 5.793, -4.506], [0.0, 2.317, -4.506], [-2.007, 5.793, -4.506], [4.013, 2.317, -2.048], [2.007, 5.793, -2.048], [0.0, 2.317, -2.048], [-2.007, 5.793, -2.048], [-2.007, 3.476, -1.229], [-4.013, 6.951, -1.229], [2.007, 3.476, -1.229], [0.0, 6.951, -1.229], [6.02, 3.476, 1.229], [4.013, 6.951, 1.229], [2.007, 3.476, 1.229], [0.0, 6.951, 1.229], [0.0, 4.634, 2.048], [2.007, 1.158, 2.048], [4.013, 4.634, 2.048], [6.02, 1.158, 2.048], [0.0, 4.634, 4.506], [2.007, 1.158, 4.506], [4.013, 4.634, 4.506], [6.02, 1.158, 4.506], [2.007, 5.793, 5.325], [4.013, 2.317, 5.325], [-2.007, 5.793, 5.325], [0.0, 2.317, 5.325], [2.043, 5.821, 7.759], [0.0, 2.291, 7.806], [-2.069, 5.79, 7.821], [4.061, 2.29, 7.8], [2.025, 3.498, 8.492], [-0.008, 6.875, 8.577], [-1.938, 3.506, 8.758], [7.999, 0.017, 8.791], [4.505, 2.4, 10.806], [2.11, 3.685, 10.892], [0.153, 6.88, 11.044], [-1.312, 3.75, 11.269], [7.785, 0.129, 11.314], [-2.049, 6.151, 12.184], [6.086, 1.528, 12.84], [1.652, 5.559, 12.822], [0.792, 2.554, 12.859], [3.813, 3.53, 13.01], [2.633, 2.164, 13.909], [0.332, 4.258, 13.894], [-1.936, 6.181, 14.158], [3.277, 5.259, 14.039], [4.968, 0.235, 14.13], [5.531, 3.175, 14.154], [-0.26, 1.213, 14.179], [-0.16, 5.795, 15.248], [1.554, 0.982, 15.274], [4.886, 4.849, 15.32], [-0.706, 2.988, 15.309], [4.225, 1.908, 15.36], [2.672, 6.753, 15.4], [2.053, 3.86, 15.342], [1.468, 5.481, 16.77], [-3.549, 6.589, 16.646], [6.086, 1.591, 16.48], [3.773, 3.564, 16.768], [3.235, 0.418, 16.643], [0.914, 2.564, 16.77], [-1.446, 4.549, 16.68], [-0.373, 1.201, 17.991], [2.72, 2.102, 17.956], [0.212, 4.194, 18.067], [-1.949, 6.178, 18.115], [5.553, 3.066, 18.022], [3.257, 5.34, 17.995], [5.021, 0.346, 17.978], [2.613, 6.818, 19.449], [1.388, 0.975, 19.272], [-0.774, 2.844, 19.428], [4.893, 4.715, 19.283], [4.296, 1.896, 19.439], [2.087, 3.858, 19.15], [-0.109, 5.945, 19.266], [1.029, 2.634, 20.674], [3.632, 3.603, 20.718], [1.462, 5.38, 20.668], [3.082, 0.476, 20.602], [-1.355, 4.635, 20.553], [-3.572, 6.446, 20.58], [6.055, 1.549, 20.633], [-0.195, 1.202, 21.87], [2.668, 2.094, 22.02], [0.278, 4.192, 22.037], [-1.948, 6.126, 22.032], [5.476, 3.267, 21.874], [3.162, 5.316, 22.018], [4.88, 0.201, 21.931]]}, "structure_relaxed_in_r2scan": {"lattice_angstrom": [[8.027, 0.0, 0.0], [-4.013, 6.951, 0.0], [-0.287, 1.206, 39.599]], "species": ["Nb", "Nb", "Nb", "Nb", "Nb", "Nb", "Nb", "N", "N", "N", "N", "N", "N", "N", "Nb", "Nb", "Nb", "Ge", "Ge", "Ge", "Ge", "Ge", "Ge", "Ge", "Ge", "Ge", "Ge", "Ge", "Ge", "Ge", "Ge", "Ge", "Ge", "Ge", "Ge", "Ge", "Ge", "Ge", "Ge", "Ge", "Ge", "Ge", "Ge", "Ge", "Ge", "Ge", "Ge", "Ge", "Ge", "Ge", "Ge", "Ge", "Ge", "Ge", "Ge", "Ge", "Ge", "Ge", "Ge", "Ge", "Ge", "Ge", "Ge", "Ge", "Ge", "Ge", "Ge", "Ge", "Ge", "Ge", "Ge", "Ge", "Ge", "Ge", "Ge", "Ge", "Ge", "Ge", "Ge", "Nb", "Nb", "Nb", "Nb", "N", "N", "N", "N", "N", "N", "N", "Nb", "Nb", "Nb", "Nb", "Nb", "Nb", "Nb", "N", "N", "N", "N", "N", "N", "N", "Nb", "Nb", "Nb", "Nb", "Nb", "Nb", "Nb", "N", "N", "N", "N", "N", "N", "N", "Nb", "Nb", "Nb", "Nb", "Nb", "Nb", "Nb", "N", "N", "N", "N", "N", "N", "N"], "cartesian_positions_angstrom": [[-0.743, 1.531, -16.371], [4.997, 3.576, -16.394], [2.745, 5.757, -16.305], [-2.46, 6.486, -16.31], [2.229, 2.507, -16.314], [4.527, 0.632, -16.254], [-0.082, 4.502, -16.103], [-0.666, 6.214, -15.363], [1.628, 4.242, -15.122], [3.875, 2.197, -14.998], [1.078, 1.246, -15.153], [-1.26, 3.262, -15.085], [4.491, 5.211, -15.024], [6.155, 0.283, -14.85], [3.272, 3.962, -14.048], [5.679, 2.033, -14.006], [8.014, 0.046, -13.942], [-2.08, 5.895, -12.069], [-0.122, 2.14, -12.005], [2.21, 5.701, -11.999], [4.066, 2.394, -11.783], [0.079, 6.9, -11.272], [1.898, 3.388, -11.129], [-1.966, 3.607, -11.048], [-3.97, 6.905, -10.834], [0.051, 6.937, -8.735], [1.986, 3.431, -8.632], [-1.948, 3.501, -8.587], [-4.017, 6.938, -8.431], [0.037, 4.664, -7.787], [2.062, 1.124, -7.799], [4.011, 4.583, -7.794], [6.001, 1.18, -7.784], [2.007, 1.158, -5.325], [0.0, 4.634, -5.325], [6.02, 1.158, -5.325], [4.013, 4.634, -5.325], [4.013, 2.317, -4.506], [2.007, 5.793, -4.506], [0.0, 2.317, -4.506], [-2.007, 5.793, -4.506], [4.013, 2.317, -2.048], [2.007, 5.793, -2.048], [0.0, 2.317, -2.048], [-2.007, 5.793, -2.048], [-2.007, 3.476, -1.229], [-4.013, 6.951, -1.229], [2.007, 3.476, -1.229], [0.0, 6.951, -1.229], [6.02, 3.476, 1.229], [4.013, 6.951, 1.229], [2.007, 3.476, 1.229], [0.0, 6.951, 1.229], [0.0, 4.634, 2.048], [2.007, 1.158, 2.048], [4.013, 4.634, 2.048], [6.02, 1.158, 2.048], [0.0, 4.634, 4.506], [2.007, 1.158, 4.506], [4.013, 4.634, 4.506], [6.02, 1.158, 4.506], [2.007, 5.793, 5.325], [4.013, 2.317, 5.325], [-2.007, 5.793, 5.325], [0.0, 2.317, 5.325], [2.022, 5.822, 7.761], [0.001, 2.267, 7.807], [-2.071, 5.812, 7.81], [4.075, 2.315, 7.798], [2.019, 3.489, 8.492], [-0.021, 6.911, 8.587], [-1.93, 3.523, 8.694], [7.991, -0.012, 8.791], [4.474, 2.416, 10.829], [2.009, 3.776, 10.89], [0.127, 6.9, 11.065], [-1.328, 3.696, 11.214], [7.719, 0.021, 11.304], [-2.09, 6.072, 12.151], [5.983, 1.511, 12.824], [1.54, 5.534, 12.881], [0.664, 2.554, 12.859], [3.66, 3.466, 13.049], [2.529, 2.112, 13.921], [0.185, 4.247, 13.848], [-2.041, 6.121, 14.116], [3.164, 5.179, 14.126], [4.895, 0.184, 14.161], [5.406, 3.093, 14.169], [-0.313, 1.183, 14.141], [-0.26, 5.745, 15.24], [1.513, 0.927, 15.312], [4.886, 4.796, 15.341], [-0.766, 2.914, 15.291], [4.108, 1.824, 15.382], [2.608, 6.77, 15.387], [1.879, 3.796, 15.323], [1.423, 5.451, 16.72], [-3.613, 6.491, 16.614], [6.012, 1.562, 16.466], [3.639, 3.53, 16.687], [3.14, 0.321, 16.695], [0.782, 2.492, 16.769], [-1.494, 4.509, 16.693], [-0.452, 1.06, 17.957], [2.594, 2.063, 17.891], [0.129, 4.15, 18.071], [-2.087, 6.174, 18.127], [5.385, 3.004, 17.945], [3.182, 5.299, 18.006], [4.95, 0.289, 17.935], [2.453, 6.795, 19.441], [1.298, 0.954, 19.313], [-0.89, 2.76, 19.324], [4.81, 4.646, 19.28], [4.214, 1.825, 19.397], [1.988, 3.822, 19.108], [-0.234, 5.877, 19.233], [0.907, 2.67, 20.631], [3.508, 3.533, 20.654], [1.335, 5.308, 20.626], [3.018, 0.408, 20.551], [-1.456, 4.527, 20.536], [-3.72, 6.391, 20.529], [6.003, 1.558, 20.691], [-0.279, 1.152, 21.832], [2.52, 2.034, 21.964], [0.155, 4.151, 22.052], [-2.048, 6.079, 21.958], [5.307, 3.214, 21.858], [3.011, 5.275, 21.961], [4.778, 0.183, 21.896]]}}, {"contact_face": "(111)", "contact_strains_percent": [-2.7, -2.7], "area_angstrom2": 55.8, "formula": "Ge63N35Nb34", "electron_barrier_eV": 0.58, "hole_barrier_eV": 0.07, "interface_energy_J_per_m2": 1.28, "k_mesh": [4, 4, 1], "largest_force_eV_per_angstrom": 0.093, "relaxation_settled": true, "thickest_mixed_layer_angstrom": 0.0, "contact_atoms": 69, "contact_atoms_over_3.6_angstrom_from_the_semiconductors": 49, "structure_from_the_learned_potential": {"lattice_angstrom": [[8.027, 0.0, 0.0], [-4.013, 6.951, 0.0], [-0.59, 0.22, 39.697]], "species": ["Nb", "Nb", "Nb", "Nb", "Nb", "Nb", "Nb", "N", "N", "N", "N", "N", "N", "N", "Nb", "Nb", "Nb", "Ge", "Ge", "Ge", "Ge", "Ge", "Ge", "Ge", "Ge", "Ge", "Ge", "Ge", "Ge", "Ge", "Ge", "Ge", "Ge", "Ge", "Ge", "Ge", "Ge", "Ge", "Ge", "Ge", "Ge", "Ge", "Ge", "Ge", "Ge", "Ge", "Ge", "Ge", "Ge", "Ge", "Ge", "Ge", "Ge", "Ge", "Ge", "Ge", "Ge", "Ge", "Ge", "Ge", "Ge", "Ge", "Ge", "Ge", "Ge", "Ge", "Ge", "Ge", "Ge", "Ge", "Ge", "Ge", "Ge", "Ge", "Ge", "Ge", "Ge", "Ge", "Ge", "Ge", "Nb", "Nb", "Nb", "N", "N", "N", "N", "N", "N", "N", "Nb", "Nb", "Nb", "Nb", "Nb", "Nb", "Nb", "N", "N", "N", "N", "N", "N", "N", "Nb", "Nb", "Nb", "Nb", "Nb", "Nb", "Nb", "N", "N", "N", "N", "N", "N", "N", "Nb", "Nb", "Nb", "Nb", "Nb", "Nb", "Nb", "N", "N", "N", "N", "N", "N", "N"], "cartesian_positions_angstrom": [[-2.25, 5.203, -15.434], [7.611, 0.115, -15.441], [0.65, 6.187, -15.405], [2.547, 1.106, -15.438], [0.204, 3.123, -15.366], [3.111, 4.243, -15.329], [5.374, 2.118, -15.255], [-1.54, 3.54, -14.272], [0.773, 1.524, -14.303], [1.292, 4.467, -14.171], [-0.985, 6.434, -14.107], [3.648, 2.492, -14.158], [5.897, 0.542, -14.124], [4.166, 5.452, -13.979], [-2.731, 6.879, -13.138], [2.306, 5.877, -12.991], [-0.464, 4.706, -12.926], [3.669, 2.33, -12.213], [0.093, 2.3, -11.686], [0.311, 6.952, -11.294], [5.838, 3.261, -11.134], [1.954, 3.833, -11.081], [3.721, 6.908, -10.908], [-1.929, 5.732, -10.85], [0.03, 6.942, -8.759], [6.009, 3.412, -8.638], [2.013, 3.523, -8.627], [7.996, 0.014, -8.487], [2.046, 1.176, -7.839], [-0.024, 4.641, -7.819], [4.036, 4.618, -7.77], [5.978, 1.142, -7.736], [2.007, 1.158, -5.325], [0.0, 4.634, -5.325], [6.02, 1.158, -5.325], [4.013, 4.634, -5.325], [4.013, 2.317, -4.506], [2.007, 5.793, -4.506], [0.0, 2.317, -4.506], [-2.007, 5.793, -4.506], [4.013, 2.317, -2.048], [2.007, 5.793, -2.048], [0.0, 2.317, -2.048], [-2.007, 5.793, -2.048], [-2.007, 3.476, -1.229], [-4.013, 6.951, -1.229], [2.007, 3.476, -1.229], [0.0, 6.951, -1.229], [6.02, 3.476, 1.229], [4.013, 6.951, 1.229], [2.007, 3.476, 1.229], [0.0, 6.951, 1.229], [0.0, 4.634, 2.048], [2.007, 1.158, 2.048], [4.013, 4.634, 2.048], [6.02, 1.158, 2.048], [0.0, 4.634, 4.506], [2.007, 1.158, 4.506], [4.013, 4.634, 4.506], [6.02, 1.158, 4.506], [2.007, 5.793, 5.325], [4.013, 2.317, 5.325], [-2.007, 5.793, 5.325], [0.0, 2.317, 5.325], [0.019, 2.306, 7.779], [3.988, 2.264, 7.782], [-2.01, 5.852, 7.799], [2.005, 5.816, 7.806], [-2.023, 3.488, 8.4], [2.017, 3.488, 8.593], [8.007, 0.017, 8.714], [0.012, 6.926, 8.75], [5.985, 3.452, 10.796], [1.971, 3.411, 11.056], [3.919, 6.94, 11.24], [0.015, 6.82, 11.285], [4.054, 4.529, 11.901], [2.005, 1.111, 11.955], [-0.107, 4.414, 12.009], [5.934, 1.325, 12.053], [-2.048, 3.678, 13.89], [0.204, 1.705, 13.979], [3.145, 2.653, 13.982], [1.356, 3.12, 14.869], [0.699, 0.1, 15.088], [3.604, 1.049, 15.055], [6.448, 2.076, 15.121], [4.213, 4.1, 15.086], [-1.054, 5.02, 15.102], [1.873, 6.045, 15.323], [0.11, 6.349, 16.078], [-2.782, 5.468, 16.316], [2.439, 4.319, 16.262], [7.03, 0.451, 16.304], [-0.26, 3.362, 16.298], [1.874, 1.464, 16.349], [4.718, 2.406, 16.384], [-1.514, 6.759, 17.602], [3.473, 5.687, 17.625], [0.738, 4.734, 17.712], [0.153, 1.73, 17.778], [5.275, 0.725, 17.593], [-2.023, 3.707, 17.584], [3.057, 2.723, 17.786], [1.323, 3.073, 19.098], [6.345, 2.022, 19.028], [3.701, 1.002, 19.058], [-1.108, 5.117, 18.959], [4.315, 4.139, 18.938], [0.742, -0.073, 18.938], [1.859, 6.176, 19.023], [1.879, 1.326, 20.222], [7.163, 0.443, 20.352], [0.141, 6.242, 20.375], [-0.455, 3.413, 20.174], [4.629, 2.487, 20.342], [-2.724, 5.402, 20.49], [2.51, 4.464, 20.233], [0.745, 4.572, 21.638], [-2.058, 3.631, 21.582], [2.885, 2.766, 21.593], [-1.501, 6.81, 21.678], [3.487, 5.692, 21.74], [0.241, 1.874, 21.612], [5.325, 0.766, 21.508], [1.386, 3.064, 23.109], [6.5, 2.013, 22.947], [3.703, 1.169, 22.927], [-1.055, 5.044, 22.928], [4.184, 3.995, 22.927], [0.702, 0.124, 22.852], [1.718, 6.048, 22.936]]}, "structure_relaxed_in_r2scan": {"lattice_angstrom": [[8.027, 0.0, 0.0], [-4.013, 6.951, 0.0], [-0.641, 0.306, 39.692]], "species": ["Nb", "Nb", "Nb", "Nb", "Nb", "Nb", "Nb", "N", "N", "N", "N", "N", "N", "N", "Nb", "Nb", "Nb", "Ge", "Ge", "Ge", "Ge", "Ge", "Ge", "Ge", "Ge", "Ge", "Ge", "Ge", "Ge", "Ge", "Ge", "Ge", "Ge", "Ge", "Ge", "Ge", "Ge", "Ge", "Ge", "Ge", "Ge", "Ge", "Ge", "Ge", "Ge", "Ge", "Ge", "Ge", "Ge", "Ge", "Ge", "Ge", "Ge", "Ge", "Ge", "Ge", "Ge", "Ge", "Ge", "Ge", "Ge", "Ge", "Ge", "Ge", "Ge", "Ge", "Ge", "Ge", "Ge", "Ge", "Ge", "Ge", "Ge", "Ge", "Ge", "Ge", "Ge", "Ge", "Ge", "Ge", "Nb", "Nb", "Nb", "N", "N", "N", "N", "N", "N", "N", "Nb", "Nb", "Nb", "Nb", "Nb", "Nb", "Nb", "N", "N", "N", "N", "N", "N", "N", "Nb", "Nb", "Nb", "Nb", "Nb", "Nb", "Nb", "N", "N", "N", "N", "N", "N", "N", "Nb", "Nb", "Nb", "Nb", "Nb", "Nb", "Nb", "N", "N", "N", "N", "N", "N", "N"], "cartesian_positions_angstrom": [[-2.25, 5.066, -15.387], [7.668, 0.063, -15.398], [0.724, 6.07, -15.417], [2.617, 1.051, -15.431], [0.282, 3.01, -15.296], [3.21, 4.161, -15.339], [5.434, 1.96, -15.293], [-1.441, 3.475, -14.339], [0.825, 1.441, -14.234], [1.39, 4.388, -14.168], [-0.933, 6.319, -14.157], [3.725, 2.403, -14.143], [5.942, 0.466, -14.084], [4.202, 5.343, -13.926], [-2.646, 6.743, -13.154], [2.34, 5.832, -12.989], [-0.323, 4.633, -12.841], [3.742, 2.284, -12.211], [0.117, 2.272, -11.701], [0.402, 6.912, -11.27], [5.872, 3.249, -11.121], [2.002, 3.801, -11.103], [3.782, 6.902, -10.906], [-1.838, 5.702, -10.802], [0.042, 6.948, -8.732], [6.004, 3.438, -8.62], [2.016, 3.501, -8.646], [8.005, 0.007, -8.473], [2.05, 1.171, -7.832], [-0.005, 4.64, -7.824], [4.014, 4.612, -7.763], [5.983, 1.161, -7.739], [2.007, 1.158, -5.325], [0.0, 4.634, -5.325], [6.02, 1.158, -5.325], [4.013, 4.634, -5.325], [4.013, 2.317, -4.506], [2.007, 5.793, -4.506], [0.0, 2.317, -4.506], [-2.007, 5.793, -4.506], [4.013, 2.317, -2.048], [2.007, 5.793, -2.048], [0.0, 2.317, -2.048], [-2.007, 5.793, -2.048], [-2.007, 3.476, -1.229], [-4.013, 6.951, -1.229], [2.007, 3.476, -1.229], [0.0, 6.951, -1.229], [6.02, 3.476, 1.229], [4.013, 6.951, 1.229], [2.007, 3.476, 1.229], [0.0, 6.951, 1.229], [0.0, 4.634, 2.048], [2.007, 1.158, 2.048], [4.013, 4.634, 2.048], [6.02, 1.158, 2.048], [0.0, 4.634, 4.506], [2.007, 1.158, 4.506], [4.013, 4.634, 4.506], [6.02, 1.158, 4.506], [2.007, 5.793, 5.325], [4.013, 2.317, 5.325], [-2.007, 5.793, 5.325], [0.0, 2.317, 5.325], [0.011, 2.31, 7.776], [3.981, 2.286, 7.788], [-2.018, 5.853, 7.803], [1.993, 5.828, 7.804], [-2.026, 3.499, 8.4], [1.996, 3.51, 8.574], [7.997, 0.019, 8.701], [-0.002, 6.942, 8.733], [6.026, 3.472, 10.789], [1.982, 3.467, 11.031], [3.922, 6.953, 11.233], [0.007, 6.853, 11.275], [4.09, 4.522, 11.919], [2.003, 1.167, 11.95], [-0.097, 4.443, 12.038], [5.925, 1.368, 12.057], [-2.028, 3.686, 13.992], [0.241, 1.703, 14.025], [3.19, 2.633, 14.05], [1.372, 3.109, 14.881], [0.705, 0.083, 15.099], [3.63, 1.056, 15.116], [6.467, 2.092, 15.134], [4.215, 4.068, 15.141], [-1.017, 5.039, 15.177], [1.886, 6.042, 15.379], [0.104, 6.388, 16.174], [-2.77, 5.49, 16.249], [2.43, 4.342, 16.253], [7.027, 0.497, 16.357], [-0.235, 3.36, 16.354], [1.888, 1.473, 16.422], [4.778, 2.401, 16.464], [-1.509, 6.71, 17.668], [3.556, 5.691, 17.599], [0.784, 4.738, 17.744], [0.099, 1.674, 17.773], [5.301, 0.653, 17.678], [-2.014, 3.735, 17.655], [3.161, 2.763, 17.758], [1.361, 2.959, 18.831], [6.359, 1.999, 19.099], [3.742, 1.067, 19.135], [-1.085, 5.074, 19.053], [4.336, 4.215, 19.029], [0.759, -0.094, 19.037], [1.999, 6.101, 19.073], [1.91, 1.407, 20.214], [7.187, 0.429, 20.427], [0.182, 6.288, 20.378], [-0.357, 3.382, 20.193], [4.664, 2.547, 20.386], [-2.695, 5.435, 20.551], [2.444, 4.372, 20.204], [0.765, 4.612, 21.668], [-2.019, 3.712, 21.615], [2.912, 2.852, 21.63], [-1.522, 6.89, 21.694], [3.465, 5.608, 21.765], [0.327, 1.87, 21.647], [5.363, 0.814, 21.48], [1.39, 3.109, 23.145], [6.543, 2.069, 22.927], [3.721, 1.174, 22.914], [-1.048, 5.064, 22.946], [4.235, 3.949, 22.946], [0.711, 0.071, 22.905], [1.755, 6.108, 22.932]]}}], "notes_on_the_results": {"notes": ["at this strain the contact's ideal crystal is unstable, and distorts in the cell as it does in the bulk; the interface energy is rough, since a thin film needn't distort just as that bulk does, and each 0.03 eV an atom between them is worth about 0.3 J/m², or 23% of the interface energy", "at hole barriers under 0.02 eV the Fermi level is inside r²SCAN's own valence band, whose holes may hold the barrier up", "the search could add or remove atoms at the chemical potentials given, as if from a reservoir, and the interface energy includes what that gained; had the two crystals been their only source, with pure elements left over, the same cells would give 1.38 J/m², or less if those elements reacted in turn"]}, "run_times": ["structure search with the learned potential PET-MAD, 3 runs (132 to 231 atoms): 647 to 1,428 s each on 16 vCPUs (AMD EPYC, Intel Xeon).", "r²SCAN relaxation in our DFT code (231 atoms): 863 s on 60 vCPUs (AMD EPYC).", "r²SCAN single point in our DFT code (231 atoms): 2,442 s on 60 vCPUs (Intel Xeon).", "r²SCAN relaxation in our DFT code, 2 runs (132 atoms): 475 to 490 s each on 16 vCPUs (Intel Xeon).", "r²SCAN single point in our DFT code, 2 runs (132 atoms): 145 to 228 s each on 16 vCPUs (AMD EPYC).", "relaxation of the strained bulk contact with the learned potential PET-MAD, 3 runs (2 atoms): 17 to 19 s each on 4 vCPUs (AMD EPYC).", "relaxations of a shaken bulk supercell with the learned potential PET-MAD, 3 runs (56 to 96 atoms): 55 to 74 s each on 16 vCPUs (AMD EPYC).", "r²SCAN relaxation of a bulk supercell of the contact in our DFT code, 3 runs (56 to 96 atoms): 119 to 336 s each on 16 vCPUs (Intel Xeon).", "r²SCAN single point of a bulk supercell of the contact in our DFT code, 6 runs (56 to 96 atoms): 33 to 134 s each on 16 vCPUs (AMD EPYC, Intel Xeon).", "r²SCAN single points of the bulk references in our DFT code (2 atoms): 8 s on 16 vCPUs (Intel Xeon)."]}